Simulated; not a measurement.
{"property": "core-level binding energies and their shifts (XPS)", "surface": "bare bixbyite Y₂O₃(111)", "species": "EtOH (ethanol), after a reaction on the surface. It is split into C2H5O (bonded to the surface's Y) and H (bonded to the surface's O). Within the adsorbate 1 O–H bond opened.", "structure_from": "r²SCAN+rVV10 in our DFT code relaxed it, after a search with a learned potential. That search was for the whole adsorbate and met this product on the way, so other products may lie lower, and the barrier to it wasn't calculated. In that functional it lies at -2.58 eV from the clean slab and the free adsorbate.", "series": ["Core levels of the products of the adsorption of water and the alcohols, ROH, on bare bixbyite Y₂O₃(111), changing the group R", "Core levels of the products of the adsorption of ethyl compounds, EtX, on bare bixbyite Y₂O₃(111), changing the head group X", "Core levels of the products of the adsorption of EtOH on bare oxides, changing the oxide", "Core levels of the products of the adsorption of EtOH on bixbyite Y₂O₃(111), changing how the surface is ended"], "slab": "The slab was cut from the bulk crystal, with 3 trilayers, of which the lowest is held. Its back is bare and relaxed. Here its cell has 73 O, 48 Y, 2 C and 6 H in all, on 1.94 nm², which makes 0.52 of the added species per nm².", "definition": "A binding energy is the energy that takes one electron out of that atom's core shell, with the other electrons relaxed and the nuclei held, as in the main line of an X-ray photoelectron spectrum (XPS). It counts from the clean face's vacuum level, with the substrate's own lines held where they are on the clean face, as spectra are aligned in practice. A measured spectrum counts from the sample's Fermi level, and so lies several eV lower, so it's the distances between the lines here, the substrate's included, that compare with one. A shift is this line less the other, so that a positive one is a higher binding energy. Its initial-state part is the change in the depth of the shell's Kohn–Sham level without a hole, and its final-state part is the rest, which is negative where the hole is better screened. Satellites, multiplets and vibrations are left out.", "method": "Plane-wave PAW DFT in VASP 6.6.1, in r²SCAN, HSE06 and PBEsol, all on that one structure, with a cutoff of 450 eV, real-space projectors, Gaussian smearing of 0.05 eV, the Γ point, and the Coulomb kernel cut off across the vacuum. The PAW files are O, Y_sv, C and H. Each energy is the difference of two self-consistent total energies, with and without the hole (ΔSCF). The hole is spherical and has no spin, and the rest of the core is frozen. The runs have no spin. The electron leaves the slab. Our own classical correction turns the thin slab, with a hole in every cell, into a thick solid with one hole. It treats the hole as a charge in a layered dielectric (after Komsa and Pasquarello, Phys. Rev. Lett. 110, 095505, 2013), whose permittivity is the slab's own answer to a field in r²SCAN. With a hole the bands' fillings are held, with few or no empty bands, so VASP's warnings of too few bands and of their order are expected. The energy is minimised until a step gains under 3 meV, or for at most 16 steps (twice, if those still gain over 30), in PBEsol from the ground state's orbitals, and then in each other functional from the last one's. That aims at the state which grows out of the ground state, though where the hole pulls an empty level down, electrons can drift into it. Charges are Bader's, from critic2, and count the hole's own. They're only a rough guide to a shift, since a hole makes its atom's basin swell, and the border between two atoms of one element moves easily. So a species' gain of Bader electrons overstates what the hole draws from the slab, most of all where its atom is bonded to the surface. A bond here is a distance within about 0.4 Å of the sum of two covalent radii.", "scale": "The calculation gives only differences, so each functional is made to match one measured line of each element, which no shift depends on: O 1s at 539.9 eV in H2O gas (as given by Ozaki et al., 2016); C 1s at 290.84 eV in CH4 gas (as given by Wang and Chong, 2025); Y 3d5/2 at 155.8 eV from the Fermi level in yttrium (as given by the X-Ray Data Booklet), with HSE06 made to match r²SCAN on YCp3 gas instead. ", "known_errors": "Our lab check was on OH, water and small molecules on oxides, half of them on TiO₂. r²SCAN missed 14 measured shifts between two lines of one element in one sample by 0.30 eV on average, or 11% of their mean size (HSE06 by 0.31 eV and PBEsol by 0.29 eV), and by 1.1 at most, and had the right sign in 14 of the 14 of 0.2 eV or more. It missed 4 distances between lines of unlike elements by 0.34 eV on average, or 0.16% (HSE06 by 0.26 eV and PBEsol by 0.53 eV), and by 0.5 at most. That met our own marks. It had no case like this one, with such a species on this sort of substrate, so these values' errors may be larger. A transition metal's own line in a compound is less sure: r²SCAN missed 6 measured shifts of Ti, Cr, Fe and Co between gases by 0.45 eV on average, or 18% (HSE06 by 0.30 eV). The scale of Y is set in a metallic crystal, and carries over to other materials less well. On such scales r²SCAN's binding energies of gases were off from measurements by -0.1 to +0.1 eV for Sn, -1.2 to -0.3 eV for Ti, -1.1 to -0.3 eV for Cr, +0.3 to +0.4 eV for Fe and +0.2 to +0.9 eV for Co (at most 0.3%), and no other element was tested. A distance between such a line and another element's has that error too, and shifts between like compounds should be surer. On the molecules by which we chose the PAW files, r²SCAN's shifts differed on average from those of all-electron PySCF, whose whole core relaxes, by 0.03 eV for O (2%; 8 molecules; 0.05 eV in the final-state part alone), 0.05 eV for C (1%; 10 molecules; 0.03 eV in the final-state part alone) and 0.01 eV for Y (1%; 3 molecules; 0.03 eV in the final-state part alone). In tests on a few insulators and semiconductors, a line moved by 0.03 eV on average and 0.16 at most with the holes twice as far apart, at the same coverage (21 holes, in PBEsol); by 0.03 eV on average and 0.10 at most with a thicker slab (9 holes, in PBEsol); by 0.01 eV on average and 0.08 at most with a finer k-mesh (15 holes, in PBEsol); by 0.03 eV on average and 0.13 at most with a cutoff of 600 eV and exact projectors (9 holes, in r²SCAN). Between our thin slabs of one compound, the distance of the substrate's own lines from each other varies by up to about 0.4 eV (0.7 in SrTiO₃). No shift of a surface species from a free molecule was checked against measurements, and such a one also has the error of the face's vacuum level. The lines are for this coverage, and include the field of the species in the other cells. In three PBEsol tests outside metals, a quarter of the coverage moved a line by 0.14 to 0.37 eV, or 14 to 27% of the species' change to the vacuum level. A line also depends on its structure: bonds 0.02 Å shorter moved one molecule's Hf 4f by 0.22 eV.", "substrate": {"about": "Its own lines are of a hole on one atom near the clean slab's middle, which is only 4 Å under its outermost atoms, moved by their initial-state shifts to the mean of that element's atoms there.", "binding_energy_eV": {"Y 3d5/2": {"r²SCAN": 160.76, "HSE06": 160.86, "PBEsol": 160.67}, "O 1s": {"r²SCAN": 533.81, "HSE06": 533.75, "PBEsol": 534.05}}, "standard_deviation_of_those_atoms'_levels_in_r²SCAN_eV": {"Y": 0.09, "O": 0.18}, "electronic_permittivity_in_the_slab's_middle_in_r²SCAN": 3.9, "change_of_the_vacuum_level_from_the_clean_face's_in_r²SCAN_eV": -0.3}, "lines": [{"line": "O 1s", "atom": "O1", "which_is": "O in C2H5O, bonded to C, and to 2 Y of the surface", "atoms_like_it_with_itself": 1, "bond_lengths_ang": {"C": [1.41], "surface Y": [2.4, 2.43]}, "height_over_the_clean_face's_outermost_heavy_atom_ang": 0.4, "binding_energy_eV": {"r²SCAN": 535.45, "HSE06": 535.41, "PBEsol": 535.59}, "shifts": [{"from": "the substrate's own line", "eV": {"r²SCAN": 1.65, "HSE06": 1.66, "PBEsol": 1.55}, "initial-state_part_in_r²SCAN_eV": 0.72, "final-state_part_in_r²SCAN_eV": 0.93}, {"from": "free EtOH's O bonded to H and C", "eV": {"r²SCAN": -3.31, "HSE06": -3.35, "PBEsol": -3.24}, "initial-state_part_in_r²SCAN_eV": -0.82, "final-state_part_in_r²SCAN_eV": -2.49}], "in_r²SCAN": {"bader_charge_without_and_with_the_hole_e": [-1.31, -0.75], "species'_gain_of_bader_electrons_with_the_hole": 0.19, "correction_for_the_hole's_images_already_included_eV": 1.79}}, {"line": "C 1s", "atom": "C2", "which_is": "C in C2H5O, bonded to 2 H, O and C", "atoms_like_it_with_itself": 1, "bond_lengths_ang": {"H": [1.1, 1.1], "O": [1.41], "C": [1.52]}, "height_over_the_clean_face's_outermost_heavy_atom_ang": 1.7, "binding_energy_eV": {"r²SCAN": 291.27, "HSE06": 291.31, "PBEsol": 291.24}, "shifts": [{"from": "free EtOH's C bonded to 2 H, O and C", "eV": {"r²SCAN": -1.07, "HSE06": -1.07, "PBEsol": -1.12}, "initial-state_part_in_r²SCAN_eV": 0.32, "final-state_part_in_r²SCAN_eV": -1.39}], "in_r²SCAN": {"bader_charge_without_and_with_the_hole_e": [0.61, -0.53], "species'_gain_of_bader_electrons_with_the_hole": 0.14, "correction_for_the_hole's_images_already_included_eV": 1.91}}, {"line": "C 1s", "atom": "C3", "which_is": "C in C2H5O, bonded to 3 H and C", "atoms_like_it_with_itself": 1, "bond_lengths_ang": {"H": [1.09, 1.1, 1.1], "C": [1.52]}, "height_over_the_clean_face's_outermost_heavy_atom_ang": 1.9, "binding_energy_eV": {"r²SCAN": 290.19, "HSE06": 290.24, "PBEsol": 290.15}, "shifts": [{"from": "free EtOH's C bonded to 3 H and C", "eV": {"r²SCAN": -0.54, "HSE06": -0.51, "PBEsol": -0.61}, "initial-state_part_in_r²SCAN_eV": 0.86, "final-state_part_in_r²SCAN_eV": -1.4}], "in_r²SCAN": {"bader_charge_without_and_with_the_hole_e": [-0.06, -1.12], "species'_gain_of_bader_electrons_with_the_hole": 0.13, "correction_for_the_hole's_images_already_included_eV": 1.91}}, {"line": "Y 3d5/2", "atom": "Y4", "which_is": "surface Y bonded to 5 O, and to O of the species", "atoms_like_it_with_itself": 2, "bond_lengths_ang": {"O": [2.17, 2.22, 2.26, 2.3, 2.45], "species O": [2.4]}, "height_over_the_clean_face's_outermost_heavy_atom_ang": -0.8, "binding_energy_eV": {"r²SCAN": 161.06, "HSE06": 161.18, "PBEsol": 160.96}, "shifts": [{"from": "the substrate's own line", "eV": {"r²SCAN": 0.3, "HSE06": 0.32, "PBEsol": 0.29}, "initial-state_part_in_r²SCAN_eV": 0.14, "final-state_part_in_r²SCAN_eV": 0.16}], "in_r²SCAN": {"bader_charge_without_and_with_the_hole_e": [2.23, 2.55], "correction_for_the_hole's_images_already_included_eV": 1.63}}, {"line": "O 1s", "atom": "O5", "which_is": "surface O bonded to H and 3 Y", "atoms_like_it_with_itself": 1, "bond_lengths_ang": {"H": [0.96], "Y": [2.4, 2.42, 2.45]}, "height_over_the_clean_face's_outermost_heavy_atom_ang": 0.2, "binding_energy_eV": {"r²SCAN": 536.5, "HSE06": 536.46, "PBEsol": 536.53}, "shifts": [{"from": "the substrate's own line", "eV": {"r²SCAN": 2.69, "HSE06": 2.71, "PBEsol": 2.49}, "initial-state_part_in_r²SCAN_eV": 1.32, "final-state_part_in_r²SCAN_eV": 1.37}], "in_r²SCAN": {"bader_charge_without_and_with_the_hole_e": [-1.42, -0.85], "correction_for_the_hole's_images_already_included_eV": 1.71}}], "agreement_of_the_functionals": {"shifts_whose_sign_they_agree_on": 6, "shifts_whose_sign_they_disagree_on": 0, "their_mean_span": "0.11 eV, or 7% of the shifts' mean size"}, "clean_face's_top_atoms'_binding_energies_in_r²SCAN_eV": ["O bonded to 3 Y, 0.3 Å deep: 533.09", "Y bonded to 6 O, 1.0 Å deep: 160.40", "Y bonded to 5 O, 0.8 Å deep: 160.79", "O bonded to 4 Y, 1.6 Å deep: 533.54"], "structure": {"about": "In Å, with z along the outward normal. The atoms with lines are numbered, and the rest of the species and the slab's nearest atoms follow.", "cell_ang": [[14.966, 0.0, 0.0], [-7.483, 12.961, 0.0], [0.0, 0.0, 21.0]], "atoms": ["O1 0.00 0.00 0.00", "C2 -0.27 0.35 1.34", "C3 -1.55 1.16 1.46", "Y4 -0.10 -2.09 -1.18", "O5 -2.10 -3.07 -0.18", "H -2.42 0.58 1.11", "H -1.47 2.09 0.89", "H -1.76 1.44 2.50", "H 0.56 0.94 1.76", "H -0.35 -0.55 1.97", "H -2.31 -3.11 0.76", "O 1.38 -0.87 -2.20", "O 1.76 -3.19 -0.67", "O -1.78 -1.01 -2.21", "O -0.42 -4.02 -2.39", "Y -3.77 -2.02 -1.55", "Y -2.04 -5.23 -1.27", "Y 1.61 1.25 -1.32", "O -4.12 -0.01 -0.87", "Y -2.31 1.08 -1.59", "O -0.45 2.23 -1.90", "O -3.78 -4.20 -2.48", "Y 3.36 -1.81 -1.25", "Y 1.43 -5.26 -1.42", "O -3.85 -6.18 -0.43", "O -5.64 -2.84 -0.72"]}, "run_times": ["the ground state of a slab in VASP, in PBEsol and then r²SCAN and then HSE06, with its answer to a field (129 atoms): 5,627 s on 16 vCPUs (AMD EPYC).", "a core hole of a slab in VASP, in PBEsol and then r²SCAN and then HSE06, 5 runs (129 atoms): 1,890 to 3,097 s each on 16 vCPUs (AMD EPYC)."]}